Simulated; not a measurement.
{"formula": "TaMn2", "space_group": "P6_3/mmc", "property": "relaxed structure and ground state", "method": {"name": "PBEsol", "program": "dft", "in_general": "The crystal is relaxed with density functional theory in a plane-wave PAW code, using PBEsol, a GGA functional, with spin. DFT starts from a learned potential's guess (PET-MAD or PET-OMat) where that lies near the starting structure, and from the starting structure too where the guess goes far. A few collinear magnetic orders are tried wherever a moment survives, and the relaxation keeps the starting symmetry unless such an order lowers it. All this is at 0 K, for perfectly ordered crystals, without zero-point energy, spin–orbit coupling, a Hubbard U or long-range dispersion forces."}, "caution": "Some of these results are doubtful; see the notes after them.", "values": {"volume_Å3_per_atom": 12.71, "density_g_per_cm3": 12.67, "formation_energy_eV_per_atom": -0.224, "band_gap_eV": 0.0, "magnetic_order": "antiferromagnetic", "net_spin_moment_μB_per_formula_unit": 0.0, "largest_atomic_spin_moment_μB": 0.63}, "structure": {"cell": {"a": 4.747, "c": 7.813}, "sites": [["Ta", "4f", "1/3", "2/3", 0.0634], ["Mn", "2a", 0, 0, 0], ["Mn", "6h", 0.8281, 0.6562, 0.25]], "relaxed_in": "PBEsol", "starting_structure": "a calculated one from the Materials Project", "before_relaxation": {"space_group": "P6_3/mmc", "cell": {"a": 4.952, "c": 7.869}, "sites": [["Ta", "4f", "1/3", "2/3", 0.0603], ["Mn", "2a", 0, 0, 0], ["Mn", "6h", 0.8301, 0.6602, 0.25]]}}, "notes_on_the_results": {"notes": ["Relaxed TaMn₂: space group P6_3/mmc, 12 atoms in the primitive cell, 12.71 Å³ per atom, 12.67 g/cm³", "Neighbours: Ta has 12 Mn at 2.79 Å and 4 Ta (3 at 2.91 and 1 at 2.92 Å). Mn1 has 6 Mn at 2.41 Å and 6 Ta at 2.79 Å [icosahedron]. Mn2 has 6 Mn (2 at 2.30, 2 at 2.41 and 2 at 2.45 Å) and 6 Ta at 2.79 Å [icosahedron].", "Formation energy: −0.224 eV per atom, from bcc Ta (space group Im-3m) and α-Mn (space group I-43m, taken as ferrimagnetic, unlike the real metal).", "Magnetism: undecided, since the lowest states are too close to rank with confidence. The results here are for one of them, which is antiferromagnetic, with no net moment. Spins are opposed in 2/3 of the Mn2–Mn2 pairs at 2.30 Å and in none of the Mn1–Mn2 pairs at 2.41 Å. The moments within atomic spheres, whose radii are about 0.4 of each atom's shortest bond and so grow with it, are Mn1 ±0.63; Mn2 ±0.46 and ±0.33 μB. DFT often gives a metal weak moments that the real one lacks, so these may not be real.", "This is the lowest state found from 33 collinear starts. On the structure relaxed from parallel spins, rougher runs with fewer k-points give the states these energies in meV per Mn, by the share of Mn2–Mn2 pairs that are opposed: this order (2/3 at 2.30 Å), −1.5; no moments, 0. With each relaxed and with the full k-points, this state lies 2.4 meV per Mn below the state without moments.", "This order shifts atoms by up to 0.01 Å, which is averaged out in the structure above.", "Band gap (PBEsol): none, so it is a metal. The density of states at the Fermi level, averaged over about 0.1 eV, is 1.34 per eV per atom."]}, "run_times": {"this_calculation": ["PBEsol single point, 23 runs (12 atoms): from 5 s (75 k-points, spin-polarised) to 2.4 min (320 k-points, spin-polarised, light settings) on 4 vCPUs, summing to 13 min.", "PBEsol single point, 13 runs (spin-polarised): from 20 s (24 atoms, 120 k-points, light settings) to 67 s (12 atoms, 320 k-points, light settings) on 16 vCPUs, summing to 8.2 min.", "PBEsol relaxation, 9 runs (spin-polarised): from 14 s (12 atoms, 320 k-points, 6 steps) to 64 s (24 atoms, 128 k-points, 7 steps) on 16 vCPUs, summing to 4.8 min.", "PBEsol single point (24 atoms, 160 k-points, spin-polarised, light settings): 41 s on 16 vCPUs (Intel Xeon).", "PBEsol single point, 2 runs (12 atoms, 245 k-points, spin-polarised, light settings): 35 to 78 s each on 4 vCPUs (AMD EPYC).", "PBEsol single point with band energies (24 atoms, 378 k-points, bands at 158 k-points, spin-polarised): 41 s on 16 vCPUs (AMD EPYC).", "Together these used 4.8 vCPU-hours."]}}